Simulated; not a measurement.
{"material": "WSi₂N₄ on SnSe", "family": "stacked monolayers of unlike semiconductors", "design": {"first": "SnSe", "second": "WSi2N4"}, "what": "The band offsets of one monolayer on another. The barrier for an electron is the second sheet's conduction edge less the first's, and for a hole the first's valence edge less the second's. Where a sheet's two faces are of different elements, the one named last faces the other sheet. A polar sheet's free structure may be given either way up. No sheet's stability was tested. Structures are Cartesian, in Å.", "method": "Each free sheet is relaxed in r²SCAN+rVV10 within its structure type, after a rough relaxation in PBEsol. Its band edges against the vacuum are HSE06's, with r²SCAN's shift by spin–orbit coupling. A slightly strained common cell, relaxed in r²SCAN+rVV10, adds the dipole that joining makes. It stands for a twisted or incommensurate stack, on which the spacing and binding depend. The sheets' mixing of states and screening of each other are left out, as are excitons, and an alloy is one ordered cell. All is in VASP, without spin polarisation.", "check_against_measurements": {"summary": "No barrier for electrons was scored against a measurement in this family. Five between dichalcogenides of Mo, W or Pt were missed by 0.07 eV on average (Baranowski 2017, Li 2021, Catanzaro 2023, Zhao 2024, Zhang 2025). The one that was found for another sheet, from MoS₂ into BN, is converted from two measurements for holes that disagree (Xing 2020, Huberich 2026), and the calculation is 1.3 eV under their mean. The barrier for holes failed its check, mostly through doubtful measurements that it missed by up to 2.8 eV, as from WSe₂ into SnS₂ (Zribi 2019). It was 0.4 to 0.5 eV too small into BN from three dichalcogenides (Ulstrup 2019, Sushko 2020, Magorrian 2022), and 0.4 too large from MoSe₂ into PbI₂ (Xiao 2020). From WS₂ into GaS it is 0.97 eV, against 0.58 for stoichiometric GaS and 0.92 for a sulphur-poor film (Lu 2021). The least change below is a guess from those misses. No binding energy was checked.", "properties": {"barrier for electrons": {"bar": "unchecked", "least_change_taken_as_resolved": "0.6 eV"}}, "failed": {"barrier for holes": "an error in a change of 1.12 eV, against a bar of 0.35 and 1.07 for predicting no change, mostly through three doubtful measurements among nine"}}, "caution": "Some of these results are doubtful; see the notes after them.", "first": {"name": "SnSe", "formula": "SnSe", "structure_type": "puckered, like black phosphorus", "edges_against_the_facing_vacuum_eV": {"r2SCAN": {"valence": -4.606, "conduction": -3.235}, "HSE06": {"valence": -4.74, "conduction": -3.15}, "HSE06_with_spin_orbit_shift": {"valence": -4.735, "conduction": -3.224}}, "edges_in_this_cell's_zone": ["0.56 Å⁻¹ from Γ", "0.63 Å⁻¹ from Γ"], "gap_eV": 1.51, "least_direct_gap_eV": 1.711, "vacuum_rise_from_far_to_facing_side_eV": -0.0, "before_relaxing": {"symbols": ["Sn", "Se", "Sn", "Se"], "cell": [[4.2735, 0.0, 0.0], [0.0, 4.7138, 0.0], [0.0, 0.0, 16.7454]], "positions": [[0.0, 0.188552, 9.7454], [2.13675, 2.168348, 9.7454], [2.13675, 2.545452, 7.0], [0.0, -0.188552, 7.0]]}, "relaxed": {"symbols": ["Sn", "Se", "Sn", "Se"], "cell": [[4.174051, 0.0, 0.0], [0.0, 4.486078, 0.0], [0.0, 0.0, 16.911539]], "positions": [[0.0, 0.180593, 9.911539], [2.087026, 2.062446, 9.670984], [2.087026, 2.423632, 7.0], [0.0, 4.305485, 7.240555]]}}, "second": {"name": "WSi2N4", "formula": "WSi2N4", "structure_type": "seven planes, like MoSi₂N₄", "edges_against_the_facing_vacuum_eV": {"r2SCAN": {"valence": -5.199, "conduction": -2.913}, "HSE06": {"valence": -5.583, "conduction": -2.824}, "HSE06_with_spin_orbit_shift": {"valence": -5.598, "conduction": -2.868}}, "edges_in_this_cell's_zone": ["Γ", "K"], "gap_eV": 2.73, "least_direct_gap_eV": 2.76, "vacuum_rise_from_far_to_facing_side_eV": 0.0, "before_relaxing": {"symbols": ["N", "Si", "N", "W", "N", "Si", "N"], "cell": [[2.9484, 0.0, 0.0], [-1.4742, 2.553389, 0.0], [0.0, 0.0, 21.318539]], "positions": [[1.4742, 0.85113, 7.0], [0.0, 1.70226, 7.643982], [0.0, 1.70226, 9.463982], [0.0, 0.0, 10.659269], [0.0, 1.70226, 11.854557], [0.0, 1.70226, 13.674557], [1.4742, 0.85113, 14.318539]]}, "relaxed": {"symbols": ["N", "Si", "N", "W", "N", "Si", "N"], "cell": [[2.895136, 0.0, 0.0], [-1.447568, 2.507261, 0.0], [0.0, 0.0, 20.969224]], "positions": [[1.447568, 0.835754, 7.0], [0.0, 1.671507, 7.492922], [0.0, 1.671507, 9.227917], [0.0, -0.0, 10.484612], [0.0, 1.671507, 11.741307], [0.0, 1.671507, 13.476302], [1.447568, 0.835754, 13.969224]]}}, "alignment": "type I, with both carriers lowest in SnSe", "barriers_from_first_into_second_eV": {"electron": 0.139, "hole": 1.081}, "stack": {"principal_strains": [[0.0006, -0.0159], [0.0166, -0.0006]], "spacing_A": 3.411, "rigid_binding_meV_per_A2": 19.08, "rise_of_second_sheet_by_the_dipole_eV": -0.218, "before_relaxing": {"symbols": ["Sn", "Se", "Sn", "Se", "Sn", "Se", "Sn", "Se", "Sn", "Se", "Sn", "Se", "Sn", "Se", "Sn", "Se", "Sn", "Se", "Sn", "Se", "Sn", "Se", "Sn", "Se", "N", "Si", "N", "W", "N", "Si", "N", "N", "Si", "N", "W", "N", "Si", "N", "N", "Si", "N", "W", "N", "Si", "N", "N", "Si", "N", "W", "N", "Si", "N", "N", "Si", "N", "W", "N", "Si", "N", "N", "Si", "N", "W", "N", "Si", "N", "N", "Si", "N", "W", "N", "Si", "N", "N", "Si", "N", "W", "N", "Si", "N", "N", "Si", "N", "W", "N", "Si", "N", "N", "Si", "N", "W", "N", "Si", "N", "N", "Si", "N", "W", "N", "Si", "N", "N", "Si", "N", "W", "N", "Si", "N", "N", "Si", "N", "W", "N", "Si", "N", "N", "Si", "N", "W", "N", "Si", "N", "N", "Si", "N", "W", "N", "Si", "N"], "cell": [[8.829946, 0.0, 0.0], [-4.414973, 12.529231, 0.0], [0.0, 0.0, 27.552763]], "positions": [[0.177731, 8.352821, 9.911539], [2.029756, 6.264615, 9.670984], [2.385217, 6.264615, 7.0], [4.237242, 8.352821, 7.240555], [4.592704, 8.352821, 9.911539], [6.444729, 6.264615, 9.670984], [-2.029756, 6.264615, 7.0], [-0.177731, 8.352821, 7.240555], [0.177731, 4.17641, 9.911539], [2.029756, 2.088205, 9.670984], [2.385217, 2.088205, 7.0], [4.237242, 4.17641, 7.240555], [4.592704, 4.17641, 9.911539], [6.444729, 2.088205, 9.670984], [6.80019, 2.088205, 7.0], [-0.177731, 4.17641, 7.240555], [0.177731, 0.0, 9.911539], [-2.385217, 10.441025, 9.670984], [-2.029756, 10.441025, 7.0], [4.237242, 0.0, 7.240555], [4.592704, 0.0, 9.911539], [2.029756, 10.441025, 9.670984], [2.385217, 10.441025, 7.0], [8.652216, 0.0, 7.240555], [1.781658, 9.358102, 20.552763], [3.253315, 8.522821, 20.059841], [3.253315, 8.522821, 18.324846], [3.253315, 10.193385, 17.068151], [3.253315, 8.522821, 15.811456], [3.253315, 8.522821, 14.076461], [1.781658, 9.358102, 13.583539], [3.253315, 6.852256, 20.552763], [4.724973, 6.016975, 20.059841], [4.724973, 6.016975, 18.324846], [4.724973, 7.687539, 17.068151], [4.724973, 6.016975, 15.811456], [4.724973, 6.016975, 14.076461], [3.253315, 6.852256, 13.583539], [4.724973, 4.34641, 20.552763], [6.196631, 3.511129, 20.059841], [6.196631, 3.511129, 18.324846], [6.196631, 5.181692, 17.068151], [6.196631, 3.511129, 15.811456], [6.196631, 3.511129, 14.076461], [4.724973, 4.34641, 13.583539], [6.196631, 1.840564, 20.552763], [7.668288, 1.005282, 20.059841], [7.668288, 1.005282, 18.324846], [7.668288, 2.675846, 17.068151], [7.668288, 1.005282, 15.811456], [7.668288, 1.005282, 14.076461], [6.196631, 1.840564, 13.583539], [-1.161658, 9.358102, 20.552763], [0.31, 8.522821, 20.059841], [0.31, 8.522821, 18.324846], [0.31, 10.193385, 17.068151], [0.31, 8.522821, 15.811456], [0.31, 8.522821, 14.076461], [-1.161658, 9.358102, 13.583539], [0.31, 6.852256, 20.552763], [1.781658, 6.016975, 20.059841], [1.781658, 6.016975, 18.324846], [1.781658, 7.687539, 17.068151], [1.781658, 6.016975, 15.811456], [1.781658, 6.016975, 14.076461], [0.31, 6.852256, 13.583539], [1.781658, 4.34641, 20.552763], [3.253315, 3.511129, 20.059841], [3.253315, 3.511129, 18.324846], [3.253315, 5.181692, 17.068151], [3.253315, 3.511129, 15.811456], [3.253315, 3.511129, 14.076461], [1.781658, 4.34641, 13.583539], [3.253315, 1.840564, 20.552763], [4.724973, 1.005282, 20.059841], [4.724973, 1.005282, 18.324846], [4.724973, 2.675846, 17.068151], [4.724973, 1.005282, 15.811456], [4.724973, 1.005282, 14.076461], [3.253315, 1.840564, 13.583539], [0.31, 11.863949, 20.552763], [1.781658, 11.028667, 20.059841], [1.781658, 11.028667, 18.324846], [6.196631, 0.17, 17.068151], [1.781658, 11.028667, 15.811456], [1.781658, 11.028667, 14.076461], [0.31, 11.863949, 13.583539], [4.724973, 9.358102, 20.552763], [-2.633315, 8.522821, 20.059841], [-2.633315, 8.522821, 18.324846], [-2.633315, 10.193385, 17.068151], [-2.633315, 8.522821, 15.811456], [-2.633315, 8.522821, 14.076461], [4.724973, 9.358102, 13.583539], [6.196631, 6.852256, 20.552763], [-1.161658, 6.016975, 20.059841], [-1.161658, 6.016975, 18.324846], [-1.161658, 7.687539, 17.068151], [-1.161658, 6.016975, 15.811456], [-1.161658, 6.016975, 14.076461], [6.196631, 6.852256, 13.583539], [-1.161658, 4.34641, 20.552763], [0.31, 3.511129, 20.059841], [0.31, 3.511129, 18.324846], [0.31, 5.181692, 17.068151], [0.31, 3.511129, 15.811456], [0.31, 3.511129, 14.076461], [-1.161658, 4.34641, 13.583539], [0.31, 1.840564, 20.552763], [1.781658, 1.005282, 20.059841], [1.781658, 1.005282, 18.324846], [1.781658, 2.675846, 17.068151], [1.781658, 1.005282, 15.811456], [1.781658, 1.005282, 14.076461], [0.31, 1.840564, 13.583539], [-2.633315, 11.863949, 20.552763], [-1.161658, 11.028667, 20.059841], [-1.161658, 11.028667, 18.324846], [3.253315, 0.17, 17.068151], [-1.161658, 11.028667, 15.811456], [-1.161658, 11.028667, 14.076461], [-2.633315, 11.863949, 13.583539], [3.253315, 11.863949, 20.552763], [4.724973, 11.028667, 20.059841], [4.724973, 11.028667, 18.324846], [0.31, 0.17, 17.068151], [4.724973, 11.028667, 15.811456], [4.724973, 11.028667, 14.076461], [3.253315, 11.863949, 13.583539]]}, "relaxed": {"symbols": ["Sn", "Se", "Sn", "Se", "Sn", "Se", "Sn", "Se", "Sn", "Se", "Sn", "Se", "Sn", "Se", "Sn", "Se", "Sn", "Se", "Sn", "Se", "Sn", "Se", "Sn", "Se", "N", "Si", "N", "W", "N", "Si", "N", "N", "Si", "N", "W", "N", "Si", "N", "N", "Si", "N", "W", "N", "Si", "N", "N", "Si", "N", "W", "N", "Si", "N", "N", "Si", "N", "W", "N", "Si", "N", "N", "Si", "N", "W", "N", "Si", "N", "N", "Si", "N", "W", "N", "Si", "N", "N", "Si", "N", "W", "N", "Si", "N", "N", "Si", "N", "W", "N", "Si", "N", "N", "Si", "N", "W", "N", "Si", "N", "N", "Si", "N", "W", "N", "Si", "N", "N", "Si", "N", "W", "N", "Si", "N", "N", "Si", "N", "W", "N", "Si", "N", "N", "Si", "N", "W", "N", "Si", "N", "N", "Si", "N", "W", "N", "Si", "N"], "cell": [[8.829946, 0.0, 0.0], [-4.414973, 12.529231, 0.0], [0.0, 0.0, 27.251175]], "positions": [[0.157497, 8.354282, 9.914642], [2.05232, 6.264337, 9.688248], [2.366715, 6.263842, 7.0], [4.258339, 8.352622, 7.227622], [4.565259, 8.348157, 9.907894], [6.473251, 6.257606, 9.686045], [-2.046967, 6.261709, 7.000722], [-0.155498, 8.353631, 7.235767], [0.158414, 4.173373, 9.909538], [2.056481, 2.087552, 9.686836], [2.365508, 2.08831, 7.000904], [4.258487, 4.177123, 7.209415], [4.557986, 4.172026, 9.892104], [6.477385, 2.093817, 9.683415], [6.782621, 2.090767, 7.000707], [-0.155439, 4.176893, 7.226662], [0.156492, 0.001632, 9.90665], [-2.360441, 10.435981, 9.69187], [-2.050634, 10.438018, 7.004003], [-0.15699, 12.528197, 7.215973], [4.563207, 0.007464, 9.896302], [2.054032, 10.449093, 9.692191], [2.364357, 10.44247, 7.004371], [4.258692, 12.52699, 7.226391], [1.780871, 9.347205, 20.249602], [3.252367, 8.520582, 19.765873], [3.252347, 8.53049, 18.03009], [3.253728, 10.204688, 16.780936], [3.253838, 8.530582, 15.530413], [3.253063, 8.519693, 13.793678], [1.780604, 9.343062, 13.312209], [3.252092, 6.841414, 20.248959], [4.723862, 6.01471, 19.767032], [4.724131, 6.024896, 18.031101], [4.724296, 7.699269, 16.781862], [4.725032, 6.025014, 15.534019], [4.725863, 6.016798, 13.7995], [3.256143, 6.84074, 13.313703], [4.724194, 4.33594, 20.25042], [6.195979, 3.509371, 19.768032], [6.196884, 3.518963, 18.032194], [6.196721, 5.193665, 16.782462], [6.196487, 3.51798, 15.536076], [6.198498, 3.506114, 13.801658], [4.728317, 4.33583, 13.322708], [6.196475, 1.830265, 20.251175], [7.668512, 1.003847, 19.768276], [7.668588, 1.013408, 18.032296], [7.668698, 2.687429, 16.782277], [7.668972, 1.012895, 15.532886], [7.667325, 1.00249, 13.796154], [6.194839, 1.82788, 13.321245], [-1.161967, 9.34722, 20.249499], [0.309452, 8.520584, 19.765362], [0.310249, 8.530115, 18.029381], [0.30998, 10.204383, 16.780233], [0.309169, 8.529172, 15.529972], [0.308284, 8.518519, 13.793325], [-1.163323, 9.34735, 13.315495], [0.309267, 6.841518, 20.248663], [1.780526, 6.014663, 19.765529], [1.78092, 6.024996, 18.029109], [1.781318, 7.698582, 16.778839], [1.781687, 6.023909, 15.52738], [1.783099, 6.013425, 13.788518], [0.308773, 6.838107, 13.309799], [1.78089, 4.33623, 20.249776], [3.252439, 3.509541, 19.76726], [3.252451, 3.519562, 18.031234], [3.252803, 5.193736, 16.780618], [3.253345, 3.518747, 15.532286], [3.254129, 3.506684, 13.796402], [1.783074, 4.332747, 13.309166], [3.253023, 1.830457, 20.250645], [4.725219, 1.003739, 19.768605], [4.724937, 1.012681, 18.032763], [4.724669, 2.687259, 16.783298], [4.724775, 1.011661, 15.535384], [4.725063, 1.002169, 13.800799], [3.256402, 1.828506, 13.315975], [0.310289, 11.853311, 20.250235], [1.781828, 11.026494, 19.76715], [1.781705, 11.035514, 18.031011], [6.197013, 0.180755, 16.782635], [1.782083, 11.035222, 15.531539], [1.782201, 11.022666, 13.794564], [0.310576, 11.850638, 13.318073], [4.724111, 9.347233, 20.249643], [-2.633955, 8.520634, 19.76655], [-2.633489, 8.530897, 18.031063], [-2.633196, 10.205403, 16.781972], [-2.634326, 8.531462, 15.533502], [-2.633313, 8.522282, 13.798086], [4.725521, 9.35022, 13.315205], [6.195883, 6.841296, 20.249311], [-1.162461, 6.01474, 19.766293], [-1.161274, 6.025039, 18.030118], [-1.162159, 7.698978, 16.780764], [-1.162564, 6.025124, 15.530627], [-1.164363, 6.014513, 13.793275], [6.194566, 6.844374, 13.317116], [-1.162075, 4.336091, 20.250036], [0.309384, 3.509619, 19.766563], [0.310436, 3.519745, 18.030435], [0.310026, 5.193732, 16.779162], [0.310281, 3.518383, 15.530659], [0.310071, 3.507852, 13.7945], [-1.164336, 4.334173, 13.318053], [0.309846, 1.830693, 20.250375], [1.781866, 1.003976, 19.767751], [1.781471, 1.014124, 18.03168], [1.781599, 2.687778, 16.78082], [1.781344, 1.013322, 15.531327], [1.782454, 1.004513, 13.794187], [0.30927, 1.82918, 13.310896], [-2.633038, 11.853605, 20.249786], [-1.161312, 11.026597, 19.767188], [-1.161288, 11.036357, 18.031224], [3.252807, 0.181593, 16.782714], [-1.162747, 11.037261, 15.531269], [-1.16422, 11.025807, 13.79427], [-2.634315, 11.855734, 13.310646], [3.253414, 11.853471, 20.250037], [4.725103, 11.026664, 19.767321], [4.724984, 11.036899, 18.031464], [0.310085, 0.182202, 16.782361], [4.725826, 11.037578, 15.532339], [4.724582, 11.02878, 13.796465], [3.251731, 11.852424, 13.31639]]}}, "notes_on_the_results": {"warnings": ["One barrier is too near zero for this method to settle the type of alignment."]}, "run_times": ["r²SCAN+rVV10 relaxation of a free sheet in VASP, on 8×8 k-points (4 atoms): 1,652 s on 16 vCPUs (AMD EPYC).", "r²SCAN and HSE06 bands of a free sheet in VASP, on 12×10 k-points (4 atoms): 305 s on 16 vCPUs (AMD EPYC).", "r²SCAN bands of a free sheet with spin–orbit coupling in VASP, on 36×30 k-points (4 atoms): 1,364 s on 16 vCPUs (AMD EPYC).", "r²SCAN+rVV10 relaxation of a free sheet in VASP, on 11×11 k-points (7 atoms): 219 s on 16 vCPUs (AMD EPYC).", "r²SCAN and HSE06 bands of a free sheet in VASP, on 18×18 k-points (7 atoms): 476 s on 16 vCPUs (Intel Xeon).", "r²SCAN bands of a free sheet with spin–orbit coupling in VASP, on 36×36 k-points (7 atoms): 925 s on 16 vCPUs (AMD EPYC).", "r²SCAN+rVV10 search for the stack's spacing in VASP, on 3×2 k-points (129 atoms): 3,030 s on 60 vCPUs (AMD EPYC).", "r²SCAN+rVV10 relaxation of the stack in VASP, on 3×2 k-points, 2 runs (129 atoms): 1,988 to 2,773 s each on 60 vCPUs (Intel Xeon).", "r²SCAN+rVV10 energy and dipole of the stack in VASP, on 3×2 k-points (129 atoms): 1,314 s on 60 vCPUs (AMD EPYC).", "r²SCAN+rVV10 energy and dipole of the stack's lower sheet in VASP, on 3×2 k-points (24 atoms): 143 s on 60 vCPUs (AMD EPYC).", "r²SCAN+rVV10 energy and dipole of the stack's upper sheet in VASP, on 3×2 k-points (105 atoms): 929 s on 60 vCPUs (Intel Xeon)."]}